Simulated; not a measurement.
{"formula": "LaAgSnSe3", "space_group": "P2_1/m", "property": "orbital make-up of the electronic states", "method": {"name": "r²SCAN+rVV10, with Löwdin's projections of the states", "program": "our DFT code", "known_error": "In our tests on 61 crystals, our DFT code and VASP agreed within 0.05 eV on a centre and 1 point on a share nine times in ten, but another choice of orbitals often changes a share by 10 to 60% of itself, and typically moves a centre by 0.1 eV, or by 0.3 for an early metal's d and 0.7 for a metal's p."}, "notes": ["Our DFT code projects the states on free atoms' orbitals, made orthogonal by Löwdin's method, and our own script averages over energy, so counts and shares are approximate.", "A shell's centre is the mean energy of the middle 80% of its filled states, over all its element's atoms, and its marks are the means around their 10% and 90% points. Its count includes its share of the bonds, so a formally empty shell has one too.", "Energies are from the valence-band top, and states are counted down to −12 eV, or −17 for La 5d, Sn 5s, Sn 5p and Se 4p. A shell may have gaps between its marks, so its centre is a mean and needn't be a level. Weight in a distant band can pull a mark far out, and the centre too.", "The shares of the highest filled and the lowest empty state are means over any states that are degenerate with them. Those within 0.3 eV can differ, since a flatter band nearby can outweigh that state.", "The rest of the states lies in shells that aren't named, such as most elements' outer s, or in no orbital, as between the atoms. Most metals' empty p shells aren't projected on, so their neighbours' counts and shares take in part of that weight.", "The d shell of La is wide enough to take in part of the neighbours' states, so its weight in the filled states can be too high.", "The f shell of La is empty in the free atom, so its count is mixed in from other states, and its weight in the filled states depends much on the projection.", "r²SCAN puts the empty f levels of La too low, so their share of the lowest empty states can be too high.", "These states are calculated without spin–orbit coupling, which would split Se 4p and Sn 5p.", "The remaining notes are on the crystal's structure and ground state.", "r²SCAN+rVV10 puts Cu's and Ag's filled d levels too high, so such a compound's gap is typically 0.6 to 1.1 eV too narrow, and can close."], "values": {"filled_shells": {"Ag 4d": {"electrons_per_atom": 9.8, "centre_eV": -4.13, "lower_mark_eV": -5.0, "upper_mark_eV": -2.2}, "La 5d": {"electrons_per_atom": 1.8, "centre_eV": null, "lower_mark_eV": null, "upper_mark_eV": -0.9}, "La 4f": {"electrons_per_atom": 0.2, "centre_eV": -1.66, "lower_mark_eV": -3.7, "upper_mark_eV": -0.5}, "Sn 5s": {"electrons_per_atom": 1.9, "centre_eV": -5.52, "lower_mark_eV": -8.3, "upper_mark_eV": -0.5}, "Sn 5p": {"electrons_per_atom": 1.7, "centre_eV": null, "lower_mark_eV": null, "upper_mark_eV": -1.8}, "Se 4p": {"electrons_per_atom": 4.6, "centre_eV": -2.62, "lower_mark_eV": -5.0, "upper_mark_eV": -0.8}}, "shares_within_0.3_eV_of_the_valence_band_top_percent": {"Se 4p": 61, "Sn 5s": 21, "La 5d": 6, "La 4f": 3, "Ag 4d": 3, "Sn 5p": 3, "the rest": 4}, "shares_within_0.3_eV_of_the_conduction_band_bottom_percent": {"La 5d": 51, "Se 4p": 15, "Sn 5p": 10, "La 4f": 5, "Ag 4d": 1, "Sn 5s": 1, "the rest": 17}, "shares_of_the_highest_filled_state_percent": {"Se 4p": 60, "Sn 5s": 23, "La 5d": 7, "La 4f": 4, "Ag 4d": 3, "Sn 5p": 1, "the rest": 3}, "shares_of_the_lowest_empty_state_percent": {"La 5d": 50, "Se 4p": 15, "Sn 5p": 12, "La 4f": 3, "Ag 4d": 1, "the rest": 19}}, "structure": {"cell": {"a": 8.651, "b": 4.12, "c": 9.221, "beta": 102.32}, "sites": [["Ag", "2e", 0.0921, 0.25, 0.0822], ["La", "2e", 0.1768, 0.25, 0.7271], ["Sn", "2e", 0.663, 0.25, 0.6589], ["Se", "2e", 0.0909, 0.25, 0.3749], ["Se", "2e", 0.5882, 0.25, 0.3481], ["Se", "2e", 0.7578, 0.25, 0.0211]], "relaxed_in": "r²SCAN+rVV10", "starting_structure": "a calculated one from the Alexandria database"}, "ground_state": {"method": "r²SCAN+rVV10", "program": "our DFT code", "energy_above_hull_meV_per_atom": 82, "magnetic_order": "none"}, "notes_on_the_results": {"notes": ["Part of La 5d lies far down, among the s bands, which pull its lower mark down to −11.2 eV, and can pull its centre too, which comes out at −3.41 eV, so neither is given as a value.", "Part of Sn 5p lies far down, among the s bands, which pull its lower mark down to −11.8 eV, and can pull its centre too, which comes out at −4.22 eV, so neither is given as a value."]}, "run_times": {"this_property": ["Our DFT code, r²SCAN+rVV10 single point with density of states (12 atoms, 54 k-points, 588-point k-mesh for the density of states): 29 s on 16 vCPUs (AMD EPYC)."]}}